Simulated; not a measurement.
{"formula": "Sc2CrHfS6", "space_group": "R3", "property": "magnetic ground state among collinear orders", "method": {"name": "r²SCAN", "program": "dft", "known_error": "On insulators without a U in our tests, it told rightly whether a magnet has a net moment or is an antiferromagnet in 124 of 135, missed measured ordered moments by 0.4 μB on average, and gave an order to 9 of 22 that really have none. Its competing phases and elements may have used any of our builds. Put on one zero, their energies agreed within 0.13 meV per atom in nine of ten, but about one magnetic run in fifty ended in another state."}, "notes": ["The moments are spins alone, and a site's is that within a sphere whose radius is about 0.4 of its atom's shortest bond.", "The values with spin–orbit coupling rest on a further run, with no atom moved and the spins started along c. All the others leave it out.", "r²SCAN puts the magnetic metals Cr, Fe and Co too low in energy beside many of their compounds, so this crystal's energy above the hull may be too high."], "caution": "Some of these results are doubtful; see the notes after them.", "structure": {"cell": {"a": 6.374, "c": 17.517}, "sites": [["Sc", "3a", 0, 0, 0], ["Sc", "3a", 0, 0, 0.4992], ["Cr", "3a", 0, 0, 0.1902], ["Hf", "3a", 0, 0, 0.6889], ["S", "9b", 0.0245, 0.3511, 0.262], ["S", "9b", 0.0278, 0.6773, 0.7632]], "relaxed_in": "r²SCAN", "starting_structure": "a calculated one from the Alexandria database"}, "values": {"magnetic_order": "antiferromagnetic", "kind_of_order_is_decided_in_this_method": false, "net_moment_μB_per_formula_unit": 0.0, "site_moments_μB": {"Cr": [3.3, -3.3]}, "with_spin_orbit": {"sizes_of_spin_moments_μB": {"Cr": 3.3}}, "without_it_on_the_same_k_points": {"sizes_of_spin_moments_μB": {"Cr": 3.3}}, "list_of_orders": [{"order": "parallel spins", "energy_meV_per_magnetic_atom": 0}, {"order": "spins opposed in 2/3 of the Cr–Cr pairs at 6.36 Å and 2/3 at 6.89 Å", "energy_meV_per_magnetic_atom": 9.9}, {"order": "spins opposed in 1/3 of the Cr–Cr pairs at 6.36 Å and 1/6 at 6.89 Å", "energy_meV_per_magnetic_atom": 24}, {"order": "the ground state's order (spins opposed in 2/3 of the Cr–Cr pairs at 6.36 Å and 1/3 at 6.89 Å)", "energy_meV_per_magnetic_atom": 49}]}, "ground_state": {"method": "r²SCAN", "program": "dft", "energy_above_hull_meV_per_atom": 59}, "notes_on_the_results": {"notes": ["By their coarse meshes of k-points, the list's energies can be several meV off.", "The magnetic order is undecided, since the lowest states are too close to rank with confidence. One of them has a net moment of 4.0 μB per formula unit, and the values are for another. Spins are opposed in 2/3 of the Cr–Cr pairs at 6.37 Å and in 1/3 at 6.90 Å. The spins form alternating (101) layers, 5.3 Å apart. With its spins parallel, the net moment is 4.00 μB per formula unit, which counts the spin outside the spheres too.", "This is the lowest state found from seven collinear starts. The list's distances and energies, per Cr, are from rougher runs with fewer k-points, on the structure to which parallel spins first relaxed. With the two compared states relaxed and with the full k-points, this state lies 0.7 meV per Cr below parallel spins. The list leaves out further states, from +63 up.", "The starting structure's symmetry leaves electrons in a partly filled degenerate level, which this order's lower symmetry splits. Parallel spins weren't found with the same distortion, so the small difference between the two may hold more than a coupling of the spins.", "In its magnetic order, a distortion strains the crystal by up to 2.1% and shifts atoms by up to 0.08 Å, which is averaged out in the structure that is given. Before that averaging, Cr has 6 S at 2.46 to 2.72 Å.", "Without a U, the gap in r²SCAN of a compound with moments on an open d shell can be several times too narrow."]}}